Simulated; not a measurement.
{"material": "Rh(111) on Ta-ended TaN(10−11) (tungsten carbide structure)", "family": "metal films on ceramics with which they would react", "design": {"metal": "Rh(111)", "substrate": "theta-TaN(10-11):Ta"}, "interface": "Rh(111) on Ta-ended TaN(10−11) (tungsten carbide structure)", "metal_structure": "fcc", "model": "A clean film on a clean face, at 0 K. It is strained to a common cell with at least six of its atoms to a layer, and never to a smaller one or a multiple of that, even where the two lattices match, so it usually meets the face at many different sites. The work of adhesion is the work to part them, or twice the metal's surface energy if that is less. The contact angle follows from it by the Young–Dupré equation.", "method": "r²SCAN+rVV10 with PAW at 450 eV, in the DFT code. The learned potential PET-MAD searched for the face's reconstruction and the film's placing, and DFT relaxed the lowest that it found, with the ceramic's lower half held and the film's outer layers rigid. There is no dipole correction. Each material's crystal and surface energy, and an insulator's band edges, were calculated once beforehand, and aren't among this design's timed runs.", "check_against_measurements": {"summary": "This method failed its check. On 45 pairs that would react, changes in the work of adhesion were 1.3 J/m² from those of liquid drops, mostly read at second hand, where 0.45 was allowed and predicting none gives 0.94. Under half of the large changes had the right sign. The drops' works were divided by 0.78, for temperature. A real drop lies on the products of its reaction, while this film lies on the unreacted crystal. The angle was not scored, and the height and any barrier are unchecked.", "properties": {}}, "warnings": ["This face's ending names its highest atoms, or an ionic crystal's highest cation, which needn't make up its whole outer plane."], "work_of_adhesion_J_per_m2": 5.27, "work_to_part_J_per_m2": 5.27, "work_to_part_before_sides_relax_J_per_m2": 5.58, "work_to_part_by_PET_MAD_J_per_m2": 4.33, "given_back_as_sides_relax_J_per_m2": {"film": 0.14, "ceramic": 0.17}, "contact_angle_degrees": 13, "metal_surface_energy_J_per_m2": 2.67, "ceramic_surface_energy_mean_of_both_faces_J_per_m2": 3.71, "first_layer_above_highest_ceramic_atom_angstrom": 2.19, "first_layer_to_nearest_ceramic_atom": {"Rh–N": {"least_angstrom": 2.51, "mean_angstrom": 3.05, "film_atoms": 14, "film_atoms_near_the_least": 3, "near_means_within_angstrom": 0.35}, "Rh–Ta": {"least_angstrom": 2.43, "mean_angstrom": 2.62, "film_atoms": 14, "film_atoms_near_the_least": 10, "near_means_within_angstrom": 0.35}}, "in_the_top_angstrom_of_a_cell_of_the_bare_face": "1 Ta and 1 N", "area_angstrom2": 90.0, "film_principal_strains": [0.0418, -0.0074], "angle_as_laid_between_film_shortest_in_plane_bond_and_face_shortest_repeat_degrees": 23.6, "k_mesh": [3, 3, 1], "crystals": ["TaN is indexed in P-6m2, with a = 2.930 Å, c = 2.880 Å, as DFT relaxed it. It started from the Crystallography Open Database's entry 1538016, which PET-MAD relaxed first."], "structure_relaxed_by_PET_MAD": {"cell_angstrom": [[-5.083, 8.212, 0.0], [-9.261, -2.737, 0.0], [0.0, 0.0, 27.722]], "elements": ["N", "N", "N", "N", "N", "N", "N", "N", "Ta", "Ta", "Ta", "Ta", "Ta", "Ta", "Ta", "Ta", "N", "N", "N", "N", "N", "N", "N", "N", "Ta", "Ta", "Ta", "Ta", "Ta", "Ta", "Ta", "Ta", "N", "N", "N", "N", "N", "N", "N", "N", "Ta", "Ta", "Ta", "Ta", "Ta", "Ta", "Ta", "Ta", "N", "N", "N", "N", "N", "N", "N", "N", "Ta", "Ta", "Ta", "Ta", "Ta", "Ta", "Ta", "Ta", "N", "N", "N", "N", "N", "N", "N", "N", "Ta", "Ta", "Ta", "Ta", "Ta", "Ta", "Ta", "Ta", "Rh", "Rh", "Rh", "Rh", "Rh", "Rh", "Rh", "Rh", "Rh", "Rh", "Rh", "Rh", "Rh", "Rh", "Rh", "Rh", "Rh", "Rh", "Rh", "Rh", "Rh", "Rh", "Rh", "Rh", "Rh", "Rh", "Rh", "Rh", "Rh", "Rh", "Rh", "Rh", "Rh", "Rh", "Rh", "Rh", "Rh", "Rh", "Rh", "Rh", "Rh", "Rh", "Rh", "Rh", "Rh", "Rh", "Rh", "Rh", "Rh", "Rh", "Rh", "Rh", "Rh", "Rh", "Rh", "Rh"], "positions_angstrom": [[-2.104, 2.368, 5.5], [-6.212, 2.368, 5.5], [-10.32, 2.368, 5.5], [-5.167, 5.105, 5.5], [-9.276, 5.105, 5.5], [-13.384, 5.105, 5.5], [-3.148, -0.37, 5.5], [-7.257, -0.37, 5.5], [-9.128, -1.223, 5.764], [-3.975, 1.514, 5.764], [-8.084, 1.514, 5.764], [-2.931, 4.251, 5.764], [-7.039, 4.251, 5.764], [-11.147, 4.251, 5.764], [-5.994, 6.988, 5.764], [-5.02, -1.223, 5.764], [-0.943, 0.358, 7.324], [-5.051, 0.358, 7.324], [-9.16, 0.358, 7.324], [-4.006, 3.095, 7.324], [-8.115, 3.095, 7.324], [-12.223, 3.095, 7.324], [-7.07, 5.832, 7.324], [-11.178, 5.832, 7.324], [-1.959, 2.314, 7.636], [-6.067, 2.314, 7.636], [-10.175, 2.314, 7.636], [-5.022, 5.051, 7.636], [-9.131, 5.051, 7.636], [-13.239, 5.051, 7.636], [-3.003, -0.423, 7.636], [-7.112, -0.423, 7.636], [-2.958, 1.129, 9.235], [-7.066, 1.129, 9.235], [-11.175, 1.129, 9.235], [-6.022, 3.866, 9.235], [-10.13, 3.866, 9.235], [-4.977, 6.603, 9.235], [-9.085, 6.603, 9.235], [-8.111, -1.608, 9.235], [-0.896, 0.34, 9.562], [-5.003, 0.337, 9.561], [-9.11, 0.337, 9.555], [-3.959, 3.076, 9.551], [-8.071, 3.08, 9.552], [-12.18, 3.085, 9.555], [-7.025, 5.823, 9.56], [-11.133, 5.82, 9.564], [-10.106, -0.854, 11.131], [-4.952, 1.885, 11.127], [-9.062, 1.892, 11.123], [-3.908, 4.634, 11.122], [-8.015, 4.632, 11.136], [-12.126, 4.63, 11.152], [-6.975, 7.366, 11.155], [-5.998, -0.85, 11.148], [-2.916, 1.11, 11.483], [-7.027, 1.117, 11.465], [-11.132, 1.116, 11.443], [-5.97, 3.852, 11.447], [-10.078, 3.854, 11.474], [-4.923, 6.587, 11.496], [-9.033, 6.578, 11.508], [-8.064, -1.633, 11.504], [-2.828, 2.657, 12.905], [-6.928, 2.651, 12.901], [-11.052, 2.641, 12.927], [-5.899, 5.371, 12.938], [-10.002, 5.378, 12.954], [-14.108, 5.39, 12.999], [-3.878, -0.076, 13.045], [-7.996, -0.078, 12.984], [-10.099, -0.801, 13.442], [-4.952, 1.908, 13.446], [-9.069, 1.857, 13.44], [-3.872, 4.561, 13.44], [-7.927, 4.552, 13.46], [-12.031, 4.603, 13.51], [-6.903, 7.388, 13.491], [-5.958, -0.798, 13.462], [-15.598, 3.934, 15.789], [-18.078, 5.356, 15.533], [-20.354, 3.897, 15.757], [-13.402, 5.368, 15.678], [-18.164, 8.194, 15.69], [-20.443, 6.678, 15.631], [-22.731, 5.395, 15.579], [-15.801, 6.647, 15.695], [-20.537, 9.443, 15.649], [-22.852, 8.229, 15.697], [-15.823, 9.42, 15.59], [-17.912, 2.678, 15.715], [-25.229, 9.434, 15.75], [-18.274, 10.951, 15.709], [-14.071, 3.993, 17.95], [-16.497, 5.307, 17.915], [-18.782, 4.008, 17.91], [-21.062, 2.561, 17.914], [-16.591, 8.058, 17.889], [-18.877, 6.694, 17.863], [-21.171, 5.319, 17.913], [-14.204, 6.732, 17.893], [-18.993, 9.44, 17.907], [-21.267, 8.055, 17.872], [-23.56, 6.681, 17.855], [-21.421, 10.775, 17.912], [-23.7, 9.46, 17.942], [-16.696, 10.773, 17.893], [-12.487, 3.936, 20.034], [-14.9, 5.304, 20.034], [-17.183, 3.936, 20.034], [-19.466, 2.567, 20.034], [-15.029, 8.041, 20.034], [-17.312, 6.673, 20.034], [-19.595, 5.304, 20.034], [-21.878, 3.936, 20.034], [-17.441, 9.41, 20.034], [-19.724, 8.041, 20.034], [-22.007, 6.673, 20.034], [-19.853, 10.779, 20.034], [-22.136, 9.41, 20.034], [-24.419, 8.041, 20.034], [-15.618, 3.936, 22.222], [-18.03, 5.304, 22.222], [-20.313, 3.936, 22.222], [-13.334, 5.304, 22.222], [-18.159, 8.041, 22.222], [-20.442, 6.673, 22.222], [-22.725, 5.304, 22.222], [-15.747, 6.673, 22.222], [-20.571, 9.41, 22.222], [-22.854, 8.041, 22.222], [-15.876, 9.41, 22.222], [-17.901, 2.567, 22.222], [-25.266, 9.41, 22.222], [-18.288, 10.779, 22.222]]}, "structure_relaxed_by_DFT": {"cell_angstrom": [[-5.083, 8.212, 0.0], [-9.261, -2.737, 0.0], [0.0, 0.0, 27.722]], "elements": ["N", "N", "N", "N", "N", "N", "N", "N", "Ta", "Ta", "Ta", "Ta", "Ta", "Ta", "Ta", "Ta", "N", "N", "N", "N", "N", "N", "N", "N", "Ta", "Ta", "Ta", "Ta", "Ta", "Ta", "Ta", "Ta", "N", "N", "N", "N", "N", "N", "N", "N", "Ta", "Ta", "Ta", "Ta", "Ta", "Ta", "Ta", "Ta", "N", "N", "N", "N", "N", "N", "N", "N", "Ta", "Ta", "Ta", "Ta", "Ta", "Ta", "Ta", "Ta", "N", "N", "N", "N", "N", "N", "N", "N", "Ta", "Ta", "Ta", "Ta", "Ta", "Ta", "Ta", "Ta", "Rh", "Rh", "Rh", "Rh", "Rh", "Rh", "Rh", "Rh", "Rh", "Rh", "Rh", "Rh", "Rh", "Rh", "Rh", "Rh", "Rh", "Rh", "Rh", "Rh", "Rh", "Rh", "Rh", "Rh", "Rh", "Rh", "Rh", "Rh", "Rh", "Rh", "Rh", "Rh", "Rh", "Rh", "Rh", "Rh", "Rh", "Rh", "Rh", "Rh", "Rh", "Rh", "Rh", "Rh", "Rh", "Rh", "Rh", "Rh", "Rh", "Rh", "Rh", "Rh", "Rh", "Rh", "Rh", "Rh"], "positions_angstrom": [[-2.104, 2.368, 5.5], [-6.212, 2.368, 5.5], [-10.32, 2.368, 5.5], [-5.167, 5.105, 5.5], [-9.276, 5.105, 5.5], [-13.384, 5.105, 5.5], [-3.148, -0.37, 5.5], [-7.257, -0.37, 5.5], [-9.128, -1.223, 5.764], [-3.975, 1.514, 5.764], [-8.084, 1.514, 5.764], [-2.931, 4.251, 5.764], [-7.039, 4.251, 5.764], [-11.147, 4.251, 5.764], [-5.994, 6.988, 5.764], [-5.02, -1.223, 5.764], [-0.943, 0.358, 7.324], [-5.051, 0.358, 7.324], [-9.16, 0.358, 7.324], [-4.006, 3.095, 7.324], [-8.115, 3.095, 7.324], [-12.223, 3.095, 7.324], [-7.07, 5.832, 7.324], [-11.178, 5.832, 7.324], [-1.959, 2.314, 7.636], [-6.067, 2.314, 7.636], [-10.175, 2.314, 7.636], [-5.022, 5.051, 7.636], [-9.131, 5.051, 7.636], [-13.239, 5.051, 7.636], [-3.003, -0.423, 7.636], [-7.112, -0.423, 7.636], [-2.958, 1.129, 9.235], [-7.066, 1.129, 9.235], [-11.175, 1.129, 9.235], [-6.022, 3.866, 9.235], [-10.13, 3.866, 9.235], [-4.977, 6.603, 9.235], [-9.085, 6.603, 9.235], [-8.111, -1.608, 9.235], [-0.899, 0.339, 9.556], [-5.01, 0.339, 9.555], [-9.117, 0.339, 9.549], [-3.966, 3.079, 9.543], [-8.075, 3.082, 9.547], [-12.184, 3.085, 9.549], [-7.029, 5.822, 9.553], [-11.136, 5.819, 9.556], [-10.11, -0.853, 11.125], [-4.958, 1.887, 11.127], [-9.064, 1.893, 11.124], [-3.91, 4.631, 11.118], [-8.019, 4.632, 11.134], [-12.13, 4.63, 11.145], [-6.974, 7.362, 11.142], [-6.002, -0.849, 11.138], [-2.913, 1.109, 11.467], [-7.026, 1.117, 11.465], [-11.132, 1.111, 11.442], [-5.971, 3.847, 11.453], [-10.079, 3.851, 11.469], [-4.925, 6.584, 11.489], [-9.033, 6.577, 11.493], [-8.062, -1.635, 11.487], [-2.836, 2.649, 12.891], [-6.94, 2.65, 12.894], [-11.062, 2.643, 12.911], [-5.901, 5.37, 12.929], [-10.015, 5.383, 12.931], [-14.12, 5.392, 12.965], [-3.89, -0.072, 12.996], [-8.009, -0.077, 12.968], [-10.106, -0.827, 13.415], [-4.941, 1.886, 13.422], [-9.065, 1.865, 13.412], [-3.866, 4.572, 13.417], [-7.951, 4.567, 13.437], [-12.057, 4.609, 13.458], [-6.929, 7.383, 13.453], [-5.978, -0.819, 13.43], [-15.612, 3.962, 15.75], [-18.084, 5.36, 15.502], [-20.347, 3.928, 15.744], [-13.4, 5.368, 15.628], [-18.178, 8.205, 15.642], [-20.45, 6.701, 15.644], [-22.722, 5.385, 15.502], [-15.814, 6.689, 15.701], [-20.564, 9.452, 15.624], [-22.858, 8.215, 15.688], [-15.84, 9.427, 15.594], [-17.915, 2.669, 15.704], [-25.252, 9.46, 15.704], [-18.281, 10.938, 15.704], [-14.07, 3.988, 17.894], [-16.487, 5.307, 17.87], [-18.774, 4.005, 17.866], [-21.064, 2.564, 17.879], [-16.59, 8.064, 17.845], [-18.878, 6.704, 17.825], [-21.168, 5.322, 17.863], [-14.2, 6.728, 17.842], [-19.001, 9.447, 17.861], [-21.269, 8.063, 17.828], [-23.561, 6.688, 17.815], [-21.432, 10.78, 17.874], [-23.703, 9.454, 17.894], [-16.705, 10.785, 17.846], [-12.486, 3.934, 19.978], [-14.898, 5.303, 19.978], [-17.182, 3.934, 19.978], [-19.465, 2.565, 19.978], [-15.028, 8.04, 19.978], [-17.311, 6.671, 19.978], [-19.594, 5.303, 19.978], [-21.877, 3.934, 19.978], [-17.44, 9.408, 19.978], [-19.723, 8.04, 19.978], [-22.006, 6.671, 19.978], [-19.852, 10.777, 19.978], [-22.135, 9.408, 19.978], [-24.418, 8.04, 19.978], [-15.616, 3.934, 22.166], [-18.029, 5.303, 22.166], [-20.312, 3.934, 22.166], [-13.333, 5.303, 22.166], [-18.158, 8.04, 22.166], [-20.441, 6.671, 22.166], [-22.724, 5.303, 22.166], [-15.746, 6.671, 22.166], [-20.57, 9.409, 22.166], [-22.853, 8.04, 22.166], [-15.875, 9.409, 22.166], [-17.9, 2.566, 22.166], [-25.265, 9.409, 22.166], [-18.287, 10.777, 22.166]]}, "notes_on_the_results": {"warnings": ["By PET-MAD's energies of known phases, these two would react, by 0.14 eV an atom. This is their contact before any new phase has grown."]}, "run_times": ["search of a film's placings with PET-MAD (136 atoms): 63 s on 16 vCPUs (AMD EPYC).", "r²SCAN+rVV10 relaxation of a slab, 5 runs (56 to 136 atoms): 43 to 352 s each on 16 vCPUs (Intel Xeon)."]}